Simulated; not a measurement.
{"formula": "NaNdO2", "space_group": "I4_1/amd", "property": "electronic permittivity and Born charges", "method": {"name": "HSE06 perturbation theory, with the ions held, on the structure from r²SCAN", "program": "our DFT code", "known_error": "In our tests of HSE06 on 19 crystals without moments, the electronic permittivity was typically 2% from the measured one, and at worst 35% too low, but no tested crystal had 4f in the core."}, "notes": ["The indices and the reflectance, at normal incidence, hold well below the gap and above the vibrations, and the polarisability is by Clausius and Mossotti's relation. A single permittivity is a mean over directions, and the single index and the reflectance follow from the mean electronic permittivity. The principal indices are listed lowest first, and the birefringence is their spread.", "Tensors have x along a and y in the plane of a and b, and a Born tensor is that of the atom at its site's listed position, with a row for each direction of the field.", "The structure's stability wasn't tested in HSE06.", "The remaining notes are on the crystal's structure and ground state.", "Nd is calculated as trivalent, with its 4f electrons held in the core, so their moment and levels are left out. Its PAW file is pslibrary's, regenerated with an added f projector that was set by agreement with VASP.", "The gap in r²SCAN is usually too narrow, but the 4f levels that are left out, above all Pr's and Tb's, can really lie inside a wide gap, and make the real one narrower still."], "caution": "The crystal's structure or ground state is in some doubt; see the notes after the results.", "values": {"electronic_permittivity": 3.46, "refractive_index": 1.86, "principal_refractive_indices": [1.856, 1.856, 1.869], "birefringence": 0.012, "reflectance_below_the_gap": 0.091, "electronic_polarisability_Å3_per_formula_unit": 6.65, "electronic_permittivity_tensor": [[3.45, 0, 0], [0, 3.45, 0], [0, 0, 3.49]], "born_charges_e": [{"site": "Na", "mean": 1.05, "tensor": [[1.04, 0, 0], [0, 1.04, 0], [0, 0, 1.07]]}, {"site": "Nd", "mean": 3.84, "tensor": [[3.89, 0, 0], [0, 3.89, 0], [0, 0, 3.75]]}, {"site": "O", "mean": -2.45, "tensor": [[-3.49, 0, 0], [0, -1.44, 0], [0, 0, -2.41]]}]}, "structure": {"origin_choice": 2, "cell": {"a": 4.748, "c": 10.958}, "sites": [["Na", "4a", 0, 0.75, 0.125], ["Nd", "4b", 0, 0.25, 0.375], ["O", "8e", 0, 0.25, 0.1552]], "relaxed_in": "r²SCAN", "starting_structure": "a calculated one from the Materials Project"}, "ground_state": {"method": "r²SCAN", "program": "our DFT code", "energy_above_hull_meV_per_atom": 0, "magnetic_order_without_4f_moments": "none"}, "notes_on_the_results": {"notes": ["The remaining notes are on the crystal's structure and ground state.", "Learned potentials relaxed some other structures of this formula and put them higher, and DFT didn't calculate them, so one may still be lower."]}, "run_times": {"this_property": ["Our DFT code, HSE06 single point (8 atoms, 3×3×3 k-mesh): 12 s on 16 vCPUs (AMD EPYC).", "Our DFT code, HSE06 DFPT permittivity and Born charges with their ground state (8 atoms, 3×3×3 k-mesh, 4×4×4 k-mesh for the field's response in a reduced basis, 384-point k-mesh for the sum of the electric susceptibility, 3×3×3 k-mesh for the exact exchange in that response): 5.0 min on 16 vCPUs (AMD EPYC).", "Together these used 83 vCPU-minutes."]}}